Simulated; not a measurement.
{"formula": "ScVRh4Ga2", "space_group": "P4/mmm", "property": "relaxed structure and formation energy", "method": {"name": "r²SCAN", "program": "dft", "known_error": "On magnetic metals in our tests, it missed measured formation enthalpies by 0.08 eV per atom and volumes by 2% on average. Its competing phases and elements may have used any of our builds. Put on one zero, their energies agreed within 0.13 meV per atom in nine of ten, but about one magnetic run in fifty ended in another state."}, "notes": ["DFT took every step of the relaxation. No distortion of lower symmetry was looked for, except any that an order of spins or orbitals brings, so the crystal may be unstable against one.", "The hull is built from a list of measured and predicted phases of these elements, in the same method. Most of those were relaxed by a learned potential and then loosely by DFT, which in a few left the potential's cell as it was.", "In our tests the cohesive energies of 22 transition metals missed by 0.4 eV per atom on average, and a compound carries its elements' errors in proportion.", "The states at the Fermi level are averaged over about 0.1 eV.", "A label such as Ga1 counts that element's sites, in the structure's order.", "Our list of phases has no other structure of this formula, so none was compared.", "r²SCAN can give a metal moments that are too large, or that the real one lacks, and can choose the wrong order."], "caution": "Some of these results are doubtful; see the notes after them.", "structure": {"cell": {"a": 4.314, "c": 6.12}, "sites": [["Sc", "1a", 0, 0, 0], ["V", "1d", 0.5, 0.5, 0.5], ["Rh", "4i", 0, 0.5, 0.2582], ["Ga", "1b", 0, 0, 0.5], ["Ga", "1c", 0.5, 0.5, 0]], "relaxed_in": "r²SCAN", "before_relaxation": {"source": "a calculated one from the Open Quantum Materials Database", "space_group": "P4/mmm", "cell": {"a": 4.358, "c": 6.127}, "sites": [["Sc", "1a", 0, 0, 0], ["V", "1d", 0.5, 0.5, 0.5], ["Rh", "4i", 0, 0.5, 0.2619], ["Ga", "1b", 0, 0, 0.5], ["Ga", "1c", 0.5, 0.5, 0]]}}, "values": {"formation_energy_eV_per_atom": -0.81, "energy_above_hull_meV_per_atom": 20, "cohesive_energy_eV_per_atom": 5.33, "band_gap_eV": 0.0, "states_at_fermi_level_per_eV_per_atom": 0.53, "unenhanced_sommerfeld_coefficient_mJ_per_K2_per_mol_of_atoms": 1.25, "density_g_per_cm3": 9.43, "volume_Å3_per_atom": 14.24, "magnetic_order": "ferromagnetic", "kind_of_order_is_decided_in_this_method": false, "net_moment_μB_per_formula_unit": 1.95, "dimensions_of_bonding": 3, "is_polar": false, "nearest_neighbours_Å": {"Rh–Ga": 2.62, "V–Rh": 2.62, "Sc–Rh": 2.67}, "neighbours": {"Sc": "8 Rh at 2.67 Å and 6 Ga (4 at 3.05 and 2 at 3.06 Å)", "V": "8 Rh at 2.62 Å and 6 Ga (4 at 3.05 and 2 at 3.06 Å)", "Rh": "2 V at 2.62 Å, 4 Ga (2 at 2.62 and 2 at 2.67 Å), 2 Sc at 2.67 Å and 5 Rh (1 at 2.96 and 4 at 3.05 Å)", "Ga1": "8 Rh at 2.62 Å, 4 V at 3.05 Å and 2 Sc at 3.06 Å", "Ga2": "8 Rh at 2.67 Å, 4 Sc at 3.05 Å and 2 V at 3.06 Å"}, "lowest_mixture_of_other_formulas": [{"formula": "ScRh2Ga", "space_group": "Fm-3m", "share_of_atoms": 0.5, "formation_energy_eV_per_atom": -1.038, "structure_is_from": "the Materials Project"}, {"formula": "Rh2VGa", "space_group": "I4/mmm", "share_of_atoms": 0.5, "formation_energy_eV_per_atom": -0.622, "structure_is_from": "OQMD"}], "energy_above_that_mixture_meV_per_atom": 20, "lower_form_from_a_second_start": {"space_group": "P4/mmm", "cell": {"a": 4.116, "c": 6.732}, "sites": [["Sc", "1a", 0, 0, 0], ["V", "1d", 0.5, 0.5, 0.5], ["Rh", "4i", 0, 0.5, 0.2693], ["Ga", "1b", 0, 0, 0.5], ["Ga", "1c", 0.5, 0.5, 0]]}}, "notes_on_the_results": {"notes": ["A second start reached a lower form with another magnetic state, so the kind of order isn't decided.", "Started from a learned potential's guess instead, DFT relaxes the crystal into another form, with space group P4/mmm and 14.26 Å³ per atom, which is 6 meV per atom lower, and which the energy above the hull doesn't count. That form has no moments.", "Neighbours in that form: Sc has 8 Rh at 2.74 Å and 4 Ga at 2.91 Å [cuboctahedron]. V has 8 Rh at 2.58 Å and 4 Ga at 2.91 Å [distorted cuboctahedron]. Rh has 2 V at 2.58 Å, 4 Ga (2 at 2.58 and 2 at 2.74 Å), 2 Sc at 2.74 Å and 5 Rh (4 at 2.91 and 1 at 3.11 Å). Ga1 has 8 Rh at 2.58 Å and 4 V at 2.91 Å [distorted cuboctahedron]. Ga2 has 8 Rh at 2.74 Å and 4 Sc at 2.91 Å [cuboctahedron].", "The other values and the later notes are of the crystal, and not of that form.", "The formation energy is relative to hcp Sc (ferromagnetic in r²SCAN, unlike the real metal; the moments lower that metal by about 40 meV per Sc atom), bcc V, fcc Rh and α-Ga."]}, "run_times": {"relaxation_and_ground_state": ["The learned potential PET-OMat, first guess at the structure, which DFT may not use (8 atoms): 9 s on 4 vCPUs (AMD EPYC).", "r²SCAN single point, 23 runs: from 7 s (8 atoms, 392 k-points, light settings) to 37 s (16 atoms, 196 k-points, spin-polarised, light settings) on 4 vCPUs (AMD EPYC), summing to 7.4 min.", "r²SCAN single point, 7 runs (spin-polarised): from 16 s (16 atoms, 192 k-points, light settings) to 1.9 min (32 atoms, 216 k-points) on 16 vCPUs (AMD EPYC), summing to 5.6 min.", "r²SCAN relaxation, 3 runs (8 atoms): from 15 s (108 k-points, spin-polarised, 5 steps) to 22 s (360 k-points, 7 steps) on 4 vCPUs (AMD EPYC), summing to 53 s.", "r²SCAN relaxation, 5 runs: from 10 s (8 atoms, 360 k-points, spin-polarised, 4 steps) to 3.0 min (32 atoms, 216 k-points, spin-polarised, 4 steps) on 16 vCPUs (AMD EPYC), summing to 4.3 min.", "r²SCAN single point with band energies (8 atoms, 864 k-points, bands at 193 k-points, spin-polarised): 15 s on 16 vCPUs (AMD EPYC).", "Together these used 3.3 vCPU-hours."]}}